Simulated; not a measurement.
{"formula": "ZrVSn", "space_group": "I4/mmm", "property": "altermagnetism and spin splitting", "method": {"name": "r²SCAN", "program": "The DFT code and BoltzTraP2 26.3.1", "known_error": "Its classing of a given order agreed with a second analysis for all 137 antiferromagnets in our tests, and r²SCAN overstated the largest splitting by 40% in the one metal that we set against photoemission (Yang et al., arXiv:2405.12575)."}, "notes": ["In the calculated order, spins are opposed in all of the V–V pairs at 2.83 Å and in none at 4.00 Å. The real crystal's pattern can be another.", "The remaining notes are on the crystal's structure and ground state.", "r²SCAN's large moments on V made several metals' volumes over 5% too large in our tests."], "caution": "The crystal's structure or ground state is in some doubt; see the notes after the results.", "values": {"is_altermagnet": true, "largest_spin_moment_within_a_sphere_μB": 1.88, "wave_type": "d", "mean_splitting_in_the_top_1_eV_of_filled_states_eV": 0.196, "mean_splitting_in_the_bottom_1_eV_of_empty_states_eV": 0.24, "largest_splitting_in_those_filled_states_eV": 0.842, "largest_spin_polarisation_of_a_current_percent": 49, "is_clearly_below_other_sorts_of_order": false, "best_other_order_less_best_altermagnet_meV_per_magnetic_atom": 2.5}, "structure": {"cell": {"a": 3.996, "c": 15.203}, "sites": [["Zr", "4e", 0, 0, 0.1749], ["V", "4c", 0, 0.5, 0], ["Sn", "4e", 0, 0, 0.3699]], "relaxed_in": "r²SCAN", "starting_structure": "a calculated one from the Alexandria database"}, "ground_state": {"method": "r²SCAN", "program": "dft", "energy_above_hull_meV_per_atom": 53, "magnetic_order": "antiferromagnetic"}, "notes_on_the_results": {"notes": ["It is an altermagnet, of d-wave type. No translation or inversion takes one spin's atoms to the other's, but a fourfold rotation does. So the two spins' bands are split, with a sign that changes across two surfaces through Γ. Of the orders that were searched, the best that isn't an altermagnet lies within 4 meV per V of it, which is too close to rank. That compares the best order of each sort on the structure and k-points of the search's rougher runs, and so leaves out what each gains by relaxing. The two oppose about the same shares of the near pairs of spins, so a list of orders by those shares may show them as one. An order that alternates from cell to cell is no altermagnet. For each of the 3 distinct ways to double the cell, the one that is most like this order was also run, with no atom moved from this order's own relaxed structure. The lowest of those, which alternates across the (001) planes, lies 7.3 meV per V higher. The energy that is given for the best other order counts the lowest of the doubled cells too.", "The splittings leave out spin–orbit coupling, and are between each band and the same band of the other spin at its k-point. A mean splitting is over a mesh of 1,009 k-points that is skewed to keep off the planes where symmetry allows no splitting. The largest splitting found in the top 1 eV of the filled states is 0.84 eV, between −0.27 and +0.58 eV from the Fermi level, at a point near k = (0.43, 0.03, 0.97). Bands are paired in order of energy, which understates a splitting where they cross. By BoltzTraP2, at 300 K and with one relaxation time for both spins, a current is polarised by up to 49%, one way along [0 1 0] and the other way along [1 0 0]. Here k is in the reciprocal axes of the conventional cell.", "The remaining notes are on the crystal's structure and ground state.", "Only some starts reach its moments, and DFT often gives such a metal moments that the real one lacks, so this one's may not be real."]}, "run_times": {"this_property": ["r²SCAN single point with band energies (6 atoms, 784 k-points, bands at 504 k-points, spin-polarised): 19 s on 16 vCPUs (Intel Xeon).", "BoltzTraP2, band interpolation and Boltzmann transport for one spin (6 atoms, 5 bands, 278 irreducible k-points): 3 s on 16 vCPUs (AMD EPYC).", "r²SCAN single point (6 atoms, 576 k-points, spin-polarised): 21 s on 4 vCPUs (Intel Xeon).", "r²SCAN single point, 3 runs (12 atoms, 288 k-points, spin-polarised): 18 to 90 s each on 16 vCPUs (Intel Xeon), summing to 2.2 min.", "Together these used 42 vCPU-minutes."]}}